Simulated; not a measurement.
{"formula": "Ba3SrSn12", "space_group": "Pmm2", "property": "electric field gradients and quadrupole couplings", "method": {"name": "r²SCAN", "program": "dft", "known_error": "In our tests on 74 crystals, 83 quadrupole couplings of various elements lay typically 10% from the measured ones, and within 25% four times in five, though small ones can be far off."}, "notes": ["The gradients are for atoms at rest. Vzz is the tensor's principal value of largest size. A coupling is the size of eQVzz/h, for the isotope's tabulated quadrupole moment Q (Stone, IAEA, INDC(NDS)-0833, 2021). A site's number counts its element's sites in the structure's order.", "Spin–orbit coupling is left out, which can move the gradients at and beside Sn. In our tests it moved some heavy elements' by next to nothing, and Bi's in Bi₂Se₃ by over half.", "The remaining notes are on the crystal's structure and ground state.", "r²SCAN puts grey tin, the reference for Sn, about 0.1 eV per atom too far below white tin, the metal (against the real difference in Mehl et al., arXiv:2010.07168). So a metal's formation energy can be about 0.1 eV too high for each Sn atom, as our fit to measured intermetallics also finds, with a wide scatter. That changes its energy above the hull only where elemental Sn is a competing phase."], "caution": "Some of these results are doubtful; see the notes after them.", "values": {"sites": {"Ba1": {"Vzz_1e21_V_per_m2": 3.16, "asymmetry": 0.13, "Vzz_axis": "along a", "isotope": "137Ba", "quadrupole_coupling_size_MHz": 18.0, "highest_NQR_line_MHz": 9.05}, "Ba2": {"Vzz_1e21_V_per_m2": 2.85, "asymmetry": 0.0, "Vzz_axis": "along a", "isotope": "137Ba", "quadrupole_coupling_size_MHz": 16.3, "highest_NQR_line_MHz": 8.14}, "Ba3": {"Vzz_1e21_V_per_m2": 2.87, "asymmetry": 0.23, "Vzz_axis": "along a", "isotope": "137Ba", "quadrupole_coupling_size_MHz": 16.4, "highest_NQR_line_MHz": 8.28}, "Sr": {"Vzz_1e21_V_per_m2": 1.84, "asymmetry": 0.36, "isotope": "87Sr", "quadrupole_coupling_size_MHz": 13.6, "highest_NQR_line_MHz": 2.24}, "Sn1": {"Vzz_1e21_V_per_m2": 9.61, "asymmetry": 0.31}, "Sn2": {"Vzz_1e21_V_per_m2": 8.58, "asymmetry": 0.08}, "Sn3": {"Vzz_1e21_V_per_m2": 8.44, "asymmetry": 0.38}, "Sn4": {"Vzz_1e21_V_per_m2": 9.59, "asymmetry": 0.04}, "Sn5": {"Vzz_1e21_V_per_m2": 8.53, "asymmetry": 0.23}, "Sn6": {"Vzz_1e21_V_per_m2": 9.83, "asymmetry": 0.23}, "Sn7": {"Vzz_1e21_V_per_m2": 9.06, "asymmetry": 0.18}, "Sn8": {"Vzz_1e21_V_per_m2": 9.14, "asymmetry": 0.21}}}, "structure": {"cell": {"a": 5.603, "b": 7.268, "c": 12.588}, "sites": [["Ba", "1a", 0, 0, 0], ["Ba", "1b", 0, 0.5, 0.5003], ["Ba", "1c", 0.5, 0, 0.6663], ["Sr", "1d", 0.5, 0.5, 0.1669], ["Sn", "1a", 0, 0, 0.4673], ["Sn", "1b", 0, 0.5, 0.9769], ["Sn", "1c", 0.5, 0, 0.1912], ["Sn", "1d", 0.5, 0.5, 0.6987], ["Sn", "2g", 0, 0.2112, 0.2604], ["Sn", "2g", 0, 0.2936, 0.7676], ["Sn", "2h", 0.5, 0.2094, 0.3986], ["Sn", "2h", 0.5, 0.2924, 0.9067]], "relaxed_in": "r²SCAN", "starting_structure": "a calculated one from the Materials Project"}, "ground_state": {"method": "r²SCAN", "program": "dft", "energy_above_hull_meV_per_atom": 42, "magnetic_order": "none"}, "notes_on_the_results": {"notes": ["At Ba1, a coarser mesh of k-points changes the gradient by 6%.", "At Ba3, a coarser mesh of k-points changes the gradient by 6%.", "At Sr, Sn1, Sn2, Sn3, Sn4, Sn5, Sn6, Sn7 and Sn8, a coarser mesh of k-points may change the gradient by up to a quarter, or by 0.04 × 10²¹ V/m² where it is small."]}, "run_times": {"this_property": ["r²SCAN single point with electric field gradients, 2 runs (16 atoms): 24 s (180 k-points) and 44 s (360 k-points) on 16 vCPUs (AMD EPYC)."]}}